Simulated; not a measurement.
{"fragment": "AlHF", "formula": "AlHF", "face": "Al₃Ta(110)", "about": "Part of a network of reactions for the thermal atomic layer deposition of Al3Ta on itself. The slab was cut from the crystal at rev-vdW-DF2's lattice (a = 3.846, c = 8.550 Å), and is 8.1 Å thick, with its lowest 57% of atoms held and Al outermost. In rev-vdW-DF2 it had the lowest surface energy of 23 endings of 9 low-index faces that aren't polar, each in its smallest cell, at chemical potentials midway between those of the film's equilibria with its two neighbouring solids. In rev-vdW-DF2's tests of this slab with Cl, CO and an adatom, a finer k-mesh than the energies' moved an energy of adsorption by up to 0.01 eV (0.7%), a wider cell (where the site was the same) by 0.01 eV (0.6%), and more held layers by 0.04 eV (2.3%), where the percentages are of those energies' mean size.", "method": "Plane-wave PAW DFT. rev-vdW-DF2 made the structures and vibrations, from starts that learned potentials proposed, and r²SCAN+rVV10, optB88-vdW and RPBE are single points on those structures. optB88-vdW is close kin to rev-vdW-DF2, so their agreement shows little, and RPBE has no dispersion, so it binds large fragments too weakly. A star marks what is adsorbed. Each fragment is alone in its cell on a clean face, where a film that grows is crowded and rough. Energies are electronic, with no zero-point energy unless they say so. The slab is Al66Ta18, with its lowest 48 atoms held, in a cell of 1.40 nm² by 25 Å, with a dipole correction. Its k-mesh is 2×2 shifted for structures and 3×3 for energies, which are extrapolated from a Gaussian smearing of 0.2 eV. Each energy had a search for lower electronic states. rev-vdW-DF2's also tested for a magnet, and the other methods have spin only where it found one. Free molecules and solids were relaxed in rev-vdW-DF2 too, in cells and meshes of their own, and each method has one cutoff for them and the slab. Atoms count as bonded within 1.22 times the sum of their covalent radii plus 0.1 Å, and hollows of different stacking aren't told apart. Wavenumbers are with the slab held still, so by the reduced mass the stretch of a bond to one of its atoms is too low, by up to about half where that atom is much the lighter.", "search": "The learned potential PET-MAD relaxed 40 starts, which were made by docking it at random sites. It then tried 16 changes to the lowest. Another learned potential relaxed 96 more starts. DFT relaxed 3 of the proposed structures.", "known_errors": ["Against 9 binding energies of H, O and small molecules on Ru, Rh and Ir, derived from measurements, the mean absolute error was 0.33 eV (29% of the mean size) in rev-vdW-DF2, 0.49 (43%) in r²SCAN+rVV10, 0.33 (29%) in optB88-vdW and 0.29 (25%) in RPBE. In rev-vdW-DF2, all of them were too strong. RPBE's error is mostly that of NH₃ and two alkanes, which it binds too weakly or not at all. In rev-vdW-DF2, 7 differences between them of over 0.2 eV (0.61 on average) were 25% off, and 100% had the right sign. So rev-vdW-DF2 missed our pass mark (0.2 eV and 25%, with differences under 50% off and 85% right in sign). Trends between faces are barely tested. No measured case had a halogen, a precursor or a large ligand, or was on Mo or a compound.", "In all 26 whole reactions that were checked against tabulated enthalpies (of metal halides, carbonyls and RuO₄), all four methods put the way from the gaseous precursor to the film too far uphill, by a mean 1.6 to 1.9 eV a molecule (47% to 57% of the mean size). Their spread doesn't show this error, and how it's shared among the steps is unknown.", "A random 75 early fragments were searched again, about three times as hard and from another seed. In rev-vdW-DF2 that found a state over 0.1 eV lower (3% of a mean formation energy) in 6 of them, by at most 0.8 eV. The larger ones among them had had about 50 to 65 starts on PET-MAD, where later ones have 112."], "first_starts_that_became_something_else_on_PET-MAD": {"AlF* + H*": 2}, "formation_energy_eV": {"reaction": "Al(solid) + HF(g) → AlHF*", "rev-vdW-DF2": -1.87, "r²SCAN+rVV10": -1.98, "optB88-vdW": -2.03, "RPBE": -1.48, "range": "0.55 eV, 30% of their mean size (0.16 eV without RPBE)", "signs": "agree"}, "in_rev-vdW-DF2": {"bonded": "Al to 4 Al and 1 Ta; F to 1 Al", "bonds_to_the_slab_Å": {"Al1–Ta(s)": [2.68], "Al1–Al(s)": [2.8, 2.92, 3.01, 3.11], "F2–Al(s)": [1.9]}, "own_bonds_Å": {"Al1–F2": 1.86, "Al1–H3": 1.59}, "bader_charge_e": -0.35, "bader_charges_e": {"Al1": 1.33, "F2": -0.97, "H3": -0.71}, "work_function_eV": {"clean": 4.01, "with_it": 4.2}, "d_band_centre_of_the_bonded_atoms_when_clean_eV": 0.47, "largest_move_of_a_slab_atom_Å": 0.13, "poses_and_their_eV_above_it_on_the_structures_mesh": [["Al to 4 Al and 1 Ta; F to 1 Al", 0.0], ["Al to 3 Al and 1 Ta; H to 1 Al", 0.09], ["Al to 4 Al and 1 Ta; F to 1 Al; H to 1 Al", 0.36]], "structure_Å": "Al1 0.00 0.00 1.43; F2 -1.16 -1.38 1.86; H3 0.57 0.48 2.84; Ta(s) 0.09 0.13 -1.24; Al(s) 1.49 -2.02 -0.05; Al(s) -1.30 2.31 0.01; Al(s) -1.35 -2.05 0.09; Al(s) 1.47 2.32 -0.03"}, "run_times": ["a search for a fragment's poses with the learned potential PET-MAD (87 atoms): 217 s on 16 vCPUs (AMD EPYC).", "relaxations with a learned potential, and not DFT (87 atoms): 18 s on one shared H100.", "rev-vdW-DF2 relaxation of a slab, 4 runs (84 to 87 atoms): 35 to 71 s each on 16 vCPUs (AMD EPYC).", "rev-vdW-DF2 single point on a slab, with a search for lower electronic states, 4 runs (84 to 87 atoms): 18 to 240 s each on 16 vCPUs (AMD EPYC).", "r²SCAN+rVV10 single point on a slab, with a search for lower electronic states, 2 runs (84 to 87 atoms): 126 to 146 s each on 16 vCPUs (AMD EPYC).", "optB88-vdW single point on a slab, with a search for lower electronic states, 2 runs (84 to 87 atoms): 29 to 59 s each on 16 vCPUs (AMD EPYC).", "RPBE single point on a slab, with a search for lower electronic states, 2 runs (84 to 87 atoms): 28 to 32 s each on 16 vCPUs (AMD EPYC).", "rev-vdW-DF2 force constants of an adsorbate by finite differences in the DFT code (87 atoms): 168 s on 16 vCPUs (AMD EPYC)."]}